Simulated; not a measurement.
{"formula": "Rb2SrCuF6", "space_group": "I4/mmm", "property": "refractive index and optical absorption", "method": {"name": "r²SCAN by independent particles, moved to HSE06's gap, without excitons, local fields, phonons or spin–orbit coupling", "program": "dft", "known_error": "We have no test on magnets, and in our tests on 54 other crystals with direct gaps over 1.2 eV, it missed the refractive index measured below the gap by 3% on average."}, "notes": ["The onsets share the error of HSE06's gap. In our tests on 44 magnetic insulators of 3d metals, HSE06 missed the measured gap, mostly an edge of absorption, by 0.7 eV on average, and was usually too wide.", "The remaining notes are on the crystal's structure and ground state.", "r²SCAN can choose the wrong magnetic order, or give one to a crystal that really has none."], "caution": "Some of these results are doubtful; see the notes after them.", "structure": {"cell": {"a": 6.297, "c": 8.52}, "sites": [["Rb", "4d", 0, 0.5, 0.25], ["Sr", "2a", 0, 0, 0], ["Cu", "2b", 0, 0, 0.5], ["F", "4e", 0, 0, 0.2783], ["F", "8h", 0.2642, 0.2642, 0]], "relaxed_in": "r²SCAN", "starting_structure": "a calculated one from the Alexandria database"}, "values": {"refractive_index_at_long_wavelengths": 1.44, "electronic_permittivity": 2.07, "refractive_index_at_589_nm": 1.44, "refractive_index_at_589_nm_by_polarisation": {"across c": 1.44, "along c": 1.45}, "birefringence_at_long_wavelengths": 0.012, "birefringence_at_589_nm": 0.012, "abbe_number": 100, "onset_of_direct_absorption_at_1_per_μm_eV": 5.29, "onset_above_band_gap_eV": 0.7, "onset_of_direct_absorption_at_10_per_μm_eV": 6.27, "direct_absorption_at_589_nm_per_μm": 0, "efficiency_of_an_ideal_solar_cell_0.5_μm_thick_by_direct_absorption_percent": 0.0}, "ground_state": {"method": "r²SCAN", "program": "dft", "energy_above_hull_meV_per_atom": 68, "magnetic_order": "antiferromagnetic", "kind_of_order_is_decided_in_this_method": false}, "notes_on_the_results": {"notes": ["Every transition is moved up by 3.33 eV, which makes the least direct gap 4.59 eV, as in HSE06. That is also its band gap.", "The transition across r²SCAN's least direct gap is forbidden or nearly so: its Kane energy 2|p|²/m is under 0.01 eV. No transition at that point up to 3.0 eV higher has a mean Kane energy of 1 eV.", "Direct absorption that is under 1 per μm, but can still matter in a thick piece, begins at the least direct gap of 4.59 eV.", "Some polarisation reaches 1 per μm at 5.29 eV, but from 5.40 to 6.22 eV none does, and only at 6.24 eV do they all. By axis, it is first reached at 5.29 eV across c and 6.23 eV along c. In between, the strongest absorption falls back to 0.00 per μm, at 5.68 eV.", "Up to 12 eV, the mean ε₂, smoothed by 0.1 eV, has peaks of 0.15 at 6.3 eV, 0.50 at 7.9 eV and 1.3 at 9.4 eV.", "The shift exceeds the gap that it corrects, so the strength of the absorption near the edge is uncertain. Where that absorption is strong, the index is uncertain too, even at long wavelengths. In a magnet one shift for all transitions is crude, and those within an ion's own shell, which colour many such crystals, are missing.", "A weaker band lies below the main absorption, and the onset at 1 per μm may be either's.", "The remaining notes are on the crystal's structure and ground state.", "The magnetic order is undecided, since the lowest states are too close to rank with confidence.", "The gap depends on the order: in r²SCAN and on the same k-points, another state, with a net moment of 1.0 μB per formula unit, has a gap that is 0.17 eV narrower.", "Without a U, the gap in r²SCAN of a compound with moments on an open d shell can be several times too narrow."]}, "run_times": {"this_property": ["HSE06 single point with band energies (20 atoms, 24 k-points, bands at 6 k-points, spin-polarised): 2.1 min on 16 vCPUs (Intel Xeon).", "r²SCAN single point with independent-particle optics (20 atoms, 108 k-points, 168 bands, k·p interpolation between the k-points, spin-polarised): 1.8 min on 16 vCPUs (Intel Xeon).", "r²SCAN single point with independent-particle optics (20 atoms, 108 k-points, 1 k-point for the optics, 37 empty bands, spin-polarised): 47 s on 16 vCPUs (Intel Xeon).", "Together these used 76 vCPU-minutes."]}}